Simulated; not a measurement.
{"formula": "W7MoSe16", "space_group": "P-6m2", "property": "point defect", "of": {"defect": "Se on Mo's site"}, "method": {"name": "HSE06 supercell at one k-point, with the atoms held where r²SCAN+rVV10 left them after a search in PBEsol, and corrected for its size", "program": "VASP 6.6.1, with our DFT code for the band gap and the permittivities, and pydefect 0.10.1 for the correction", "known_error": "This sort of defect wasn't checked systematically, but donors' levels deeper than 0.1 eV were 0.3 eV from measured ones on average, and anion vacancies' 0.5 eV."}, "notes": ["Charges from +2 to −2 were calculated, in a supercell of 72 atoms whose images lie 11.4 Å apart. There, at one mean-value k-point, away from Γ, VASP relaxed 17 defect structures with PBEsol, and then, with r²SCAN+rVV10, the best at each charge that the defect held. A relaxation stops, often at its first step in the second functional, once it is predicted to gain under 4 meV more in the first or 8 meV in the second, and that gain is counted. One that runs out of steps may have up to 50 meV left. The size correction (after Kumagai and Oba) uses a static permittivity of 6.4 to 14.8 by axis.", "Only the nearest neighbours are listed, so longer bonds may be left out."], "caution": "Some of these results are doubtful; see the notes after them.", "values": {"host_band_gap_eV": 1.48, "stable_charges": [1, 0, -1], "transition_levels": [{"charges": "+1/0", "above_valence_band_eV": 0.08, "below_conduction_band_eV": 1.4}, {"charges": "0/-1", "above_valence_band_eV": 0.94, "below_conduction_band_eV": 0.54}]}, "structure": {"cell": {"a": 6.602, "c": 13.143}, "sites": [["W", "1a", 0, 0, 0], ["W", "3j", 0.5, 0.5, 0], ["W", "3k", 0.8327, 0.1673, 0.5], ["Mo", "1d", "1/3", "2/3", 0.5], ["Se", "2g", 0, 0, 0.3737], ["Se", "2h", "1/3", "2/3", 0.1267], ["Se", "6n", 0.5001, 0.4999, 0.3734], ["Se", "6n", 0.8333, 0.1667, 0.1267]], "relaxed_in": "r²SCAN+rVV10", "starting_structure": "an ordered model of a disordered alloy, made by putting other elements into a structure from the Materials Project or the Crystallography Open Database and relaxing it with the learned potential PET-OMat"}, "ground_state": {"method": "r²SCAN+rVV10", "program": "our DFT code", "energy_above_hull_meV_per_atom": 0, "magnetic_order": "none"}, "notes_on_the_results": {"notes": ["VASP then ran HSE06 on four of the defect's structures and on the perfect cell, with the atoms held. Those are the states that were stable in r²SCAN or might become so, and the hybrid hasn't tested any other charge. The valence-band top is the perfect cell's highest level, moved by r²SCAN's step from its k-point to the true top, and the gap of 1.5 eV is HSE06's by our DFT code. These values leave out spin–orbit coupling, which narrows the ground state's gap by 0.07 eV.", "As the Fermi level rises through the gap, the defect's charge goes from +1 to 0, then −1. (+1/0) lies 0.08 eV above the valence-band top and 1.40 eV below the conduction-band bottom. (0/−1) lies 0.94 eV above the valence-band top and 0.54 eV below the conduction-band bottom.", "Counting from the valence-band top, the study from r²SCAN+rVV10's energies, in the same gap, has (+1/0) at 0.08 eV; (0/−1) at 0.88 eV; (−1/−2) at 1.35 eV.", "At a charge of +1, with one unpaired electron and 69% of the atoms' spin on four W, it has 4 Se at 2.54 Å and 2 W at 2.78 to 2.81 Å, where Mo had 6 Se at 2.53 Å (of which 2 Se are now 3.14 to 3.21 Å away), and lies 0.7 Å off the site. At a charge of 0, it has 4 Se at 2.54 Å and 2 W at 2.74 Å, where Mo had 6 Se at 2.53 Å (of which 2 Se are now 3.17 to 3.20 Å away), and lies 0.8 Å off the site. At a charge of −1, with one unpaired electron and 63% of the atoms' spin on two W, it has 4 Se at 2.54 Å and 2 W at 2.76 Å, where Mo had 6 Se at 2.53 Å (of which 2 Se are now 3.18 Å away), and lies 0.8 Å off the site.", "The level (+1/0) lies so near the valence-band top that the charge +1 may not be stable.", "The remaining notes are on the crystal's structure and ground state.", "At its size, the gap in r²SCAN+rVV10 is typically 20 to 40% too narrow, by our tests, and can be under half the real one."]}, "run_times": {"this_property": ["Our DFT code, r²SCAN single point, 2 runs (24 atoms): 18 s (32 k-points) and 41 s (108 k-points) on 4 vCPUs (AMD EPYC 9R45).", "Our DFT code, r²SCAN single point with band energies (24 atoms, 32 k-points, bands at 40 k-points): 27 s on 16 vCPUs (AMD EPYC).", "Our DFT code, r²SCAN single point with band energies, 3 runs (24 atoms): from 33 s (32 k-points, bands at 8 k-points) to 36 s (75 k-points, bands at 4 k-points) on 4 vCPUs (AMD EPYC), summing to 1.7 min.", "Our DFT code, HSE06 single point with band energies (24 atoms, 32 k-points, bands at 2 k-points): 2.4 min on 32 vCPUs (AMD EPYC).", "Our DFT code, r²SCAN DFPT Γ-point phonons, permittivity and Born charges with their ground state (24 atoms, 75 k-points, further k-points of its own for the field's response): 4.9 min on 16 vCPUs (AMD EPYC).", "pydefect, finite-size charge corrections, 19 runs: 2 to 3 s each on 4 vCPUs (AMD EPYC), summing to 42 s.", "Its runs, timed or not, include those on the perfect crystal, and the semilocal search for the defect's structures."]}}